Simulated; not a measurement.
{"formula": "RbTl2MnS4", "space_group": "I-42m", "property": "relaxed structure and formation energy", "method": {"name": "r²SCAN+rVV10", "program": "our DFT code"}, "notes": ["A learned potential took the relaxation's first steps, and DFT finished it. No distortion of lower symmetry was looked for, except any that an order of spins or orbitals brings, so the crystal may be unstable against one.", "The values with spin–orbit coupling rest on a further run, with no atom moved and the spins started along c. All the others leave it out. In our tests on six compounds, our DFT code and VASP differed by 0.01 eV per atom on average in the coupling's effect on the formation energy.", "The hull is built from a list of measured and predicted phases of these elements, in the same method. Most of those were relaxed by a learned potential and then loosely by DFT, which in a few left the potential's cell as it was.", "In our tests the cohesive energies of 22 transition metals missed by 0.4 eV per atom on average, and a compound carries its elements' errors in proportion.", "Without spin–orbit coupling, which lowers free atoms of Tl, Pb, Bi and Po, the cohesive energy is too high.", "Our list of phases has no other structure of this formula, so none was compared.", "r²SCAN+rVV10 can give a metal moments that are too large, or that the real one lacks, and can choose the wrong order."], "caution": "Some of these results are doubtful; see the notes after them.", "structure": {"cell": {"a": 7.246, "c": 7.806}, "sites": [["Rb", "2a", 0, 0, 0], ["Tl", "4d", 0, 0.5, 0.25], ["Mn", "2b", 0, 0, 0.5], ["S", "8i", 0.1987, 0.1987, 0.3787]], "relaxed_in": "r²SCAN+rVV10", "before_relaxation": {"source": "a calculated one from the Alexandria database", "space_group": "I-42m", "cell": {"a": 7.518, "c": 8.292}, "sites": [["Rb", "2a", 0, 0, 0], ["Tl", "4d", 0, 0.5, 0.25], ["Mn", "2b", 0, 0, 0.5], ["S", "8i", 0.1718, 0.1718, 0.366]]}}, "values": {"formation_energy_eV_per_atom": -0.676, "energy_above_hull_meV_per_atom": 96, "cohesive_energy_eV_per_atom": 3.34, "band_gap_eV": 0.0, "states_at_fermi_level_per_eV_per_atom": 0.18, "unenhanced_sommerfeld_coefficient_mJ_per_K2_per_mol_of_atoms": 0.43, "density_g_per_cm3": 5.49, "volume_Å3_per_atom": 25.61, "magnetic_order": "antiferromagnetic", "kind_of_order_is_decided_in_this_method": true, "net_moment_μB_per_formula_unit": 0.0, "formation_energy_with_spin_orbit_eV_per_atom": -0.652, "band_gap_with_spin_orbit_eV": 0.0, "states_at_fermi_level_with_spin_orbit_per_eV_per_atom": 0.19, "dimensions_of_bonding": 3, "is_polar": false, "nearest_neighbours_Å": {"Mn–S": 2.25, "Tl–S": 2.8, "Rb–S": 3.23}, "neighbours": {"Rb": "8 S (4 at 3.23 and 4 at 3.59 Å) [RbS₈ triangular dodecahedron]", "Tl": "4 S at 2.80 Å [TlS₄, with angles of 97 and 138°]", "Mn": "4 S at 2.25 Å [MnS₄, with angles of 100 and 130°]", "S": "1 Mn at 2.25 Å, 2 Tl at 2.80 Å and 2 Rb at 3.23 and 3.59 Å"}, "shortest_distances_of_other_pairs_Å": {"Rb–Mn": 3.9, "Tl–Tl": 3.9}, "lowest_mixture_of_other_formulas": [{"formula": "RbTlS2", "space_group": "C2/c", "share_of_atoms": 0.4, "formation_energy_eV_per_atom": -0.799, "structure_is_from": "the Materials Project"}, {"formula": "MnS2", "space_group": "P-3m1", "share_of_atoms": 0.263, "formation_energy_eV_per_atom": -0.8, "structure_is_by_analogy": true}, {"formula": "Tl2S", "space_group": "P3", "share_of_atoms": 0.225, "formation_energy_eV_per_atom": -0.418, "structure_is_from": "the Materials Project"}, {"formula": "Rb2Mn3S4", "space_group": "Ibam", "share_of_atoms": 0.113, "formation_energy_eV_per_atom": -1.315, "structure_is_from": "the Materials Project"}], "energy_above_that_mixture_meV_per_atom": 96}, "notes_on_the_results": {"notes": ["The states at the Fermi level are averaged over about 0.1 eV. Its bands overlap so little that this average may be what gives it most of them, so they and the Sommerfeld coefficient are only rough.", "Through its 4 S, Tl shares corners with 4 Tl (Tl–S–Tl 132°) and 4 Mn. Through its 4 S, Mn shares corners with 8 Tl. That count leaves out Rb.", "The formation energy is relative to bcc Rb, hcp Tl, antiferromagnetic δ-Mn (lower in r²SCAN+rVV10 than its usual form) and orthorhombic S₈.", "It has no gap, as the valence and conduction bands overlap, by at least 0.12 eV.", "With spin–orbit coupling it has no gap, as the valence and conduction bands overlap by at least 0.16 eV. Without it there is none, as they overlap by at least 0.12 eV. The two overlaps come from different k-points, so a change in them needn't all be the coupling's.", "Its bands, in r²SCAN+rVV10, touch or overlap only slightly, and that functional can close a real gap."], "on_the_method": {"known_error": "On compounds with a large volume per atom in our tests, it missed measured formation enthalpies by 0.06 eV per atom and volumes by 1.7% on average. Its competing phases and elements may have used any of our builds. Put on one zero, their energies agreed within 0.13 meV per atom in nine of ten, but about one magnetic run in fifty ended in another state."}}, "run_times": {"relaxation_and_ground_state": ["The learned potential PET-OMat, first guess at the structure, which DFT may not use (8 atoms): 9 s on 4 vCPUs (AMD EPYC).", "Our DFT code, r²SCAN+rVV10 single point, 6 runs (8 atoms, spin-polarised): from 10 s (4×4×4 k-mesh, light settings) to 17 s (6×6×6 k-mesh, light settings) on 4 vCPUs (Intel Xeon), summing to 81 s.", "Our DFT code, r²SCAN+rVV10 single point, 5 runs (spin-polarised): from 8 s (8 atoms, 8×8×8 k-mesh) to 33 s (16 atoms, 240 k-points) on 16 vCPUs, summing to 83 s.", "Our DFT code, r²SCAN+rVV10 relaxation, 2 runs (8 atoms, 192 k-points, spin-polarised): 4 s (2 steps) and 83 s (10 steps) on 16 vCPUs.", "Our DFT code, r²SCAN+rVV10 single point with band energies, 3 runs (16 atoms, 240 k-points, spin-polarised): from 26 s (bands at 111 k-points) to 40 s (bands at 64 k-points) on 16 vCPUs, summing to 1.7 min.", "Our DFT code, r²SCAN+rVV10 single point with density of states (16 atoms, 63 k-points, 504-point k-mesh for the density of states, spin-polarised): 48 s on 16 vCPUs (Intel Xeon).", "Our DFT code, r²SCAN+rVV10+SOC single point with density of states (16 atoms, 63 k-points, 504-point k-mesh for the density of states): 2.3 min on 16 vCPUs (Intel Xeon).", "Our DFT code, r²SCAN+rVV10+SOC single point with band energies (16 atoms, 63 k-points, bands at 13 k-points): 15 s on 16 vCPUs (AMD EPYC).", "Together these used 2.2 vCPU-hours."]}}